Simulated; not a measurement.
{"formula": "YbFeO3", "space_group": "Pnma", "property": "relaxed structure and ground state", "method": {"name": "revPBE+D3", "program": "dft", "in_general": "The crystal is relaxed with density functional theory in a plane-wave PAW code, using revPBE+D3, with spin. That is revPBE, a GGA functional, with the D3(BJ) correction for dispersion forces. DFT starts from a learned potential's guess (PET-MAD or PET-OMat) where that lies near the starting structure, and from the starting structure too where the guess goes far. A few collinear magnetic orders are tried wherever a moment survives, and the relaxation keeps the starting symmetry unless such an order lowers it. All this is at 0 K, for perfectly ordered crystals, without zero-point energy, spin–orbit coupling or a Hubbard U.", "caveats": ["The ground state's runs didn't search the filling of the open d or f shell, so a state of lower energy, perhaps with a gap, may have been missed."]}, "notes": ["Yb's 4f electrons are in the valence. Functionals often place such levels poorly, and we haven't tested revPBE+D3 on them."], "structure": {"cell": {"a": 5.459, "b": 7.444, "c": 5.215}, "sites": [["Yb", "4c", 0.0643, 0.25, 0.4829], ["Fe", "4a", 0, 0, 0], ["O", "4c", 0.4783, 0.25, 0.5917], ["O", "8d", 0.2022, 0.5477, 0.6993]], "relaxed_in": "revPBE+D3", "starting_structure": "a measured one from the Crystallography Open Database", "before_relaxation": {"space_group": "Pnma", "cell": {"a": 5.557, "b": 7.57, "c": 5.233}, "sites": [["Yb", "4c", 0.0708, 0.25, 0.4806], ["Fe", "4a", 0, 0, 0], ["O", "4c", 0.4537, 0.25, 0.6169], ["O", "8d", 0.1923, 0.5599, 0.6886]]}}, "values": {"volume_Å3_per_atom": 10.6, "density_g_per_cm3": 8.68, "formation_energy_eV_per_atom": -2.145, "band_gap_eV": 0.0, "magnetic_order": "ferromagnetic", "net_spin_moment_μB_per_formula_unit": 3.71, "largest_atomic_spin_moment_μB": 2.56}, "measured": ["Measured at an unlisted temperature: a = 5.557 Å, b = 7.570 Å and c = 5.233 Å (Marezio et al., Acta Crystallographica B 26, 2008, 1970; COD 2107089). The relaxed volume is 3.7% smaller. In the measured cell, the relaxed fractional coordinates put every atom within 0.19 Å of its measured place."], "notes_on_the_results": {"notes": ["Relaxed YbFeO₃: space group Pnma, 20 atoms in the primitive cell, 10.60 Å³ per atom, 8.68 g/cm³", "Neighbours: Yb has 8 O at 2.27 to 2.60 Å [1 more O at 3.03 Å]. Fe has 6 O (2 at 1.93, 2 at 1.95 and 2 at 1.96 Å) [FeO₆ octahedron]. O1 has 2 Fe at 1.93 Å (150° apart) and 2 Yb at 2.27 and 2.33 Å. O2 has 2 Fe at 1.95 and 1.96 Å (150° apart) and 3 Yb (1 at 2.30, 1 at 2.47 and 1 at 2.60 Å). The shortest Yb–Fe distance is 3.02 Å, Yb–Yb 3.65 Å and Fe–Fe 3.72 Å.", "Formation energy: −2.145 eV per atom, from fcc Yb (space group Fm-3m), ferromagnetic bcc Fe (space group Im-3m) and O₂ molecules.", "Magnetism: ferromagnetic, with a net moment of 3.71 μB per formula unit (μ₀M = 0.815 T). The pairs of Fe spins that O bridges at over 140° are Fe–O–Fe at 3.72 Å (150°) and 3.77 Å (150°). The moments within atomic spheres, whose radii are about 0.4 of each atom's shortest bond and so grow with it, are Yb 0.54, Fe 2.56, O1 0.11, O2 0.11 μB.", "This is the lowest state found from 20 collinear starts. On the structure relaxed from parallel spins, rougher runs with fewer k-points give the states these energies in meV per Yb or Fe atom, by the share of pairs that are opposed: parallel, 0; none of Fe–Fe at 3.73 Å, half at 3.77 Å and half of Yb–Yb at 3.65 Å, +21; half of Fe–Fe at 3.73 Å, half at 3.77 Å and none of Yb–Yb at 3.65 Å, +25; all of Fe–Fe at 3.73 Å, all at 3.77 Å and all of Yb–Yb at 3.65 Å, +71. With each relaxed and with the full k-points, the best other state lies 7.3 meV per Yb or Fe atom higher. The best other state turns over less often than the simplest orders do, as with two layers up and two down, or unevenly, as with one spin in four. The lowest of those simplest orders lies at +27 meV per Yb or Fe atom with the full k-points. The list leaves out further states, from +28 up.", "Band gap (revPBE+D3): none, so it is a metal. The density of states at the Fermi level, averaged over about 0.1 eV, is 1.23 per eV per atom. Its spin polarisation is 79%, in favour of the minority spin."]}, "run_times": {"this_calculation": ["revPBE+D3 single point, 13 runs (20 atoms): from 13 s (96 k-points, light settings) to 5.9 min (54 k-points, spin-polarised) on 4 vCPUs, summing to 31 min.", "revPBE+D3 single point, 15 runs (spin-polarised): from 36 s (20 atoms, 72 k-points, light settings) to 13 min (40 atoms, 224 k-points) on 16 vCPUs, summing to 44 min.", "revPBE+D3 single point (40 atoms, 224 k-points, spin-polarised): 4.2 min on 32 vCPUs (AMD EPYC).", "revPBE+D3 relaxation, 6 runs (spin-polarised): from 91 s (20 atoms, 420 k-points, 4 steps) to 37 min (40 atoms, 96 k-points, 14 steps) on 16 vCPUs, summing to 74 min.", "revPBE+D3 relaxation (40 atoms, 96 k-points, spin-polarised, 11 steps): 69 min on 32 vCPUs (AMD EPYC).", "revPBE+D3 single point, with its SCF unconverged (20 atoms, 96 k-points, spin-polarised, light settings): 2.2 min on 4 vCPUs (AMD EPYC).", "revPBE+D3 relaxation, with its SCF unconverged, 2 runs (spin-polarised): 2.3 min (20 atoms, 180 k-points, 1 step) and 6.8 min (40 atoms, 96 k-points) on 16 vCPUs (AMD EPYC).", "revPBE+D3 single point with band energies (20 atoms, 420 k-points, bands at 205 k-points, spin-polarised): 95 s on 16 vCPUs (AMD EPYC).", "s-dftd3, D3 dispersion energies at several volumes (20 atoms): 1 s on 4 vCPUs (Intel Xeon).", "Together these used 75 vCPU-hours."]}}